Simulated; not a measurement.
{"series": "Permittivity and gap: perovskite ASnO₃, as a (111) film at 0% biaxial strain", "what_changes": "A", "about": "These values are gathered from the members' own records, and the series may have further members that aren't given here. A pair of members is compared in the methods that have both. The methods disagree on it if two put it in opposite orders, each by more than any stated margin, and it's otherwise too close to tell if one is within that margin. Signs are counted likewise. A percentage is null where the mean size is within the margin. Agreement between methods doesn't show that they're right.", "quantities": [{"quantity": "1000 over the static permittivity normal to the film", "methods_and_checks": ["DFT in VASP at 0 K, in small ordered cells, from structures that the learned potential PET-MAD proposed. Each functional has its own relaxations. A ferroelectric cell's permittivity is that of one frozen domain. So a dopant or strain that makes it more polar can lower it here, and yet raise it at room temperature, by bringing the Curie point nearer. No such permittivity has a check against measurements. Of the checks against measurements that bear on such cells, r²SCAN+rVV10 passed 2 and missed 1, as the members' records say."], "members": [{"member": "Ba", "note": "Its own record lists a doubt.", "r²SCAN+rVV10": 54.5, "PBEsol": 45.1, "LDA": 48.2}, {"member": "Sr", "r²SCAN+rVV10": 59.5, "PBEsol": 56.1, "LDA": 60.0}], "agreement": {"margin": 0.6, "all methods": {"on_each_member's_sign": {"agree": 2, "disagree": 0}, "on_each_pair's_order": {"agree": 1, "disagree": 0}}, "PBEsol against r²SCAN+rVV10": {"on_each_member's_sign": {"agree": 2, "disagree": 0}, "on_each_pair's_order": {"agree": 1, "disagree": 0}, "mean_difference": -6.4, "mean_absolute_difference_as_percent_of_the_mean_size": 11.2, "mean_absolute_difference_in_changes_between_members_as_percent_of_their_mean_size": 120.0}, "LDA against r²SCAN+rVV10": {"on_each_member's_sign": {"agree": 2, "disagree": 0}, "on_each_pair's_order": {"agree": 1, "disagree": 0}, "mean_difference": -2.9, "mean_absolute_difference_as_percent_of_the_mean_size": 6.0, "mean_absolute_difference_in_changes_between_members_as_percent_of_their_mean_size": 136.0}}}, {"quantity": "1000 over the mean static permittivity", "methods_and_checks": ["DFT in VASP at 0 K, in small ordered cells, from structures that the learned potential PET-MAD proposed. Each functional has its own relaxations. A ferroelectric cell's permittivity is that of one frozen domain. So a dopant or strain that makes it more polar can lower it here, and yet raise it at room temperature, by bringing the Curie point nearer. No such permittivity has a check against measurements. Of the checks against measurements that bear on such cells, r²SCAN+rVV10 passed 2 and missed 1, as the members' records say."], "members": [{"member": "Ba", "note": "Its own record lists a doubt.", "r²SCAN+rVV10": 54.6, "PBEsol": 46.8, "LDA": 49.1}, {"member": "Sr", "r²SCAN+rVV10": 62.4, "PBEsol": 58.1, "LDA": 62.1}], "agreement": {"margin": 0.6, "all methods": {"on_each_member's_sign": {"agree": 2, "disagree": 0}, "on_each_pair's_order": {"agree": 1, "disagree": 0}}, "PBEsol against r²SCAN+rVV10": {"on_each_member's_sign": {"agree": 2, "disagree": 0}, "on_each_pair's_order": {"agree": 1, "disagree": 0}, "mean_difference": -6.05, "mean_absolute_difference_as_percent_of_the_mean_size": 10.3, "mean_absolute_difference_in_changes_between_members_as_percent_of_their_mean_size": 44.9}, "LDA against r²SCAN+rVV10": {"on_each_member's_sign": {"agree": 2, "disagree": 0}, "on_each_pair's_order": {"agree": 1, "disagree": 0}, "mean_difference": -2.9, "mean_absolute_difference_as_percent_of_the_mean_size": 5.0, "mean_absolute_difference_in_changes_between_members_as_percent_of_their_mean_size": 66.7}}}, {"quantity": "the permittivity between fields of ±1 MV/cm normal to the film", "methods_and_checks": ["DFT in VASP at 0 K, in small ordered cells, from structures that the learned potential PET-MAD proposed. Each functional has its own relaxations. For such cells it has no check against measurements."], "members": [{"member": "Ba", "note": "Its own record lists a doubt.", "r²SCAN+rVV10": 18.4, "PBEsol": 22.2, "LDA": 20.8}, {"member": "Sr", "r²SCAN+rVV10": 16.9, "PBEsol": 17.8, "LDA": 16.6}], "agreement": {"margin": 0.6, "all methods": {"on_each_member's_sign": {"agree": 2, "disagree": 0}, "on_each_pair's_order": {"agree": 1, "disagree": 0}}, "PBEsol against r²SCAN+rVV10": {"on_each_member's_sign": {"agree": 2, "disagree": 0}, "on_each_pair's_order": {"agree": 1, "disagree": 0}, "mean_difference": 2.35, "mean_absolute_difference_as_percent_of_the_mean_size": 13.3, "mean_absolute_difference_in_changes_between_members_as_percent_of_their_mean_size": 193.3}, "LDA against r²SCAN+rVV10": {"on_each_member's_sign": {"agree": 2, "disagree": 0}, "on_each_pair's_order": {"agree": 1, "disagree": 0}, "mean_difference": 1.05, "mean_absolute_difference_as_percent_of_the_mean_size": 7.6, "mean_absolute_difference_in_changes_between_members_as_percent_of_their_mean_size": 180.0}}}, {"quantity": "the gap, in eV", "methods_and_checks": ["DFT in VASP at 0 K, in small ordered cells, from structures that the learned potential PET-MAD proposed. Each functional has its own relaxations, but for the hybrids and any G₀W₀, which are on the r²SCAN+rVV10 structures. Of the checks against measurements that bear on such cells, HSE06 passed 1 and missed none, as the members' records say."], "members": [{"member": "Ba", "note": "Its own record lists a doubt.", "r²SCAN+rVV10": 1.62, "PBEsol": 0.99, "LDA": 1.23, "HSE06": 2.63, "dielectric-dependent hybrid": 2.9, "G₀W₀": 2.7}, {"member": "Sr", "r²SCAN+rVV10": 2.67, "PBEsol": 2.0, "LDA": 2.26, "HSE06": 3.63, "dielectric-dependent hybrid": 4.14}], "agreement": {"margin": 0.02, "all methods": {"on_each_member's_sign": {"agree": 2, "disagree": 0}, "on_each_pair's_order": {"agree": 1, "disagree": 0}}, "PBEsol against r²SCAN+rVV10": {"on_each_member's_sign": {"agree": 2, "disagree": 0}, "on_each_pair's_order": {"agree": 1, "disagree": 0}, "mean_difference": -0.65, "mean_absolute_difference_as_percent_of_the_mean_size": 30.3, "mean_absolute_difference_in_changes_between_members_as_percent_of_their_mean_size": 3.8}, "LDA against r²SCAN+rVV10": {"on_each_member's_sign": {"agree": 2, "disagree": 0}, "on_each_pair's_order": {"agree": 1, "disagree": 0}, "mean_difference": -0.4, "mean_absolute_difference_as_percent_of_the_mean_size": 18.6, "mean_absolute_difference_in_changes_between_members_as_percent_of_their_mean_size": 1.9}, "HSE06 against r²SCAN+rVV10": {"on_each_member's_sign": {"agree": 2, "disagree": 0}, "on_each_pair's_order": {"agree": 1, "disagree": 0}, "mean_difference": 0.985, "mean_absolute_difference_as_percent_of_the_mean_size": 45.9, "mean_absolute_difference_in_changes_between_members_as_percent_of_their_mean_size": 4.8}, "dielectric-dependent hybrid against r²SCAN+rVV10": {"on_each_member's_sign": {"agree": 2, "disagree": 0}, "on_each_pair's_order": {"agree": 1, "disagree": 0}, "mean_difference": 1.37, "mean_absolute_difference_as_percent_of_the_mean_size": 64.1, "mean_absolute_difference_in_changes_between_members_as_percent_of_their_mean_size": 18.1}}}]}